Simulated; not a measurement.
{"formula": "MoMn4Zn", "space_group": "F-43m", "property": "magnetic ordering temperature, exchange couplings and magnons", "method": {"name": "r²SCAN linear response, with a classical Monte Carlo", "program": "The DFT code and UppASD 6.0.2"}, "notes": ["The spins are turned slightly, with all the electrons free to relax, and the energy is mapped on E = −Σ J e·e over pairs of unit vectors, so a positive J favours parallel spins.", "The model leaves out anisotropy, which can hold a collinear order against a small gain.", "The Curie–Weiss temperature is much rougher than an ordering temperature, and can have the wrong sign where couplings compete.", "A coupling's neighbours are the number of such pairs that an atom of its first site has, on average.", "The remaining notes are on the crystal's structure and ground state.", "r²SCAN can give a metal moments that are too large, or that the real one lacks, and can choose the wrong order."], "caution": "Some of these results are doubtful; see the notes after them.", "values": {"neel_temperature_K": null, "mean_field_temperature_K": null, "curie_weiss_temperature_K": -353, "model_keeps_the_order": false, "magnon_bandwidth_meV": null, "mean_spins_with_what_they_induce_μB": {"Mn": 1.81}, "chief_couplings": [{"pair": "Mn–Mn", "distance_Å": 2.37, "neighbours": 3, "spins": "67% opposed", "J_meV": -85.6}, {"pair": "Mn–Mn", "distance_Å": 2.42, "neighbours": 1, "spins": "parallel", "J_meV": -71.5}, {"pair": "Mn–Mn", "distance_Å": 2.42, "neighbours": 2, "spins": "parallel", "J_meV": -0.6}, {"pair": "Mn–Mn", "distance_Å": 4.14, "neighbours": 4, "spins": "opposed", "J_meV": 9.8}, {"pair": "Mn–Mn", "distance_Å": 4.14, "neighbours": 4, "spins": "parallel", "J_meV": 3.7}, {"pair": "Mn–Mn", "distance_Å": 4.14, "neighbours": 4, "spins": "opposed", "J_meV": -1.7}, {"pair": "Mn–Mn", "distance_Å": 4.78, "neighbours": 2, "spins": "parallel", "J_meV": 31.1}, {"pair": "Mn–Mn", "distance_Å": 4.78, "neighbours": 4, "spins": "opposed", "J_meV": 5.8}, {"pair": "Mn–Mn", "distance_Å": 4.78, "neighbours": 6, "spins": "67% opposed", "J_meV": -3.8}, {"pair": "Mn–Mn", "distance_Å": 5.34, "neighbours": 2, "spins": "parallel", "J_meV": 9.6}, {"pair": "Mn–Mn", "distance_Å": 5.34, "neighbours": 4, "spins": "parallel", "J_meV": 6.7}, {"pair": "Mn–Mn", "distance_Å": 5.36, "neighbours": 2, "spins": "parallel", "J_meV": 10.5}, {"pair": "Mn–Mn", "distance_Å": 5.36, "neighbours": 2, "spins": "opposed", "J_meV": -3.6}, {"pair": "Mn–Mn", "distance_Å": 5.36, "neighbours": 2, "spins": "opposed", "J_meV": 0.1}, {"pair": "Mn–Mn", "distance_Å": 6.31, "neighbours": 12, "spins": "67% opposed", "J_meV": {"from": 3.9, "to": 5.3}}]}, "structure": {"cell": {"a": 6.763}, "sites": [["Mo", "4a", 0, 0, 0], ["Mn", "16e", 0.6237, 0.6237, 0.6237], ["Zn", "4c", 0.25, 0.25, 0.25]], "relaxed_in": "r²SCAN", "starting_structure": "a calculated one from the Alexandria database"}, "ground_state": {"method": "r²SCAN", "program": "dft", "energy_above_hull_meV_per_atom": 241, "magnetic_order": "antiferromagnetic"}, "notes_on_the_results": {"notes": ["In this calculation it is a metal.", "All of one atom's couplings add up to: Mn +57.3 meV. In such a sum each counts as positive where it favours this order. The model fades them out between 12 and 24 Å, and each sum is of the faded ones, though the chief couplings are given whole. Pairs that the crystal's symmetry relates have different couplings in this order, which no Heisenberg model on a rigid lattice would give. One cause may be that the order strains the cell, so that the pairs' lengths differ from those listed by up to 0.08 Å. The couplings are therefore averaged, and then add up to: Mn −27.3 meV. In the model, parallel spins lie 32 meV per spin above this order, with the structure held.", "Cooled in UppASD, the model ends in a spiral or canted state, 100 meV per spin below this order. In that state the Mn–Mn pairs at 2.37 Å that are opposed in this order have a mean cosine of 0.00, and the Mn–Mn pairs at 2.37 Å that are parallel in this order have a mean cosine of −1.00. That is for the averaged couplings. With those that were calculated, a small turn lowers this order's energy markedly, so a canted state or another order may lie lower.", "In a classical Monte Carlo (UppASD) the cooled state orders at 234 K, against 703 K in mean field. Since that state isn't the collinear order that was calculated, neither of its temperatures is given as a value. Couplings from small turns may not hold so far from the calculated order, so they suggest only that turning some spins would lower it. In one direction its order has next to no stiffness, since its layers or chains are hardly coupled or since couplings cancel, and a lone layer or chain of such spins never quite orders. So the Monte Carlo's figure is only an estimate: the temperature at which the order spreads across the finite sample that was simulated, or across one of its layers. Whether and where the real crystal orders would depend on its anisotropy and on quantum fluctuations, which are left out.", "The response is on a k-mesh of 576 points, with a smearing of 0.1 eV.", "A metal's distant couplings converge slowly. In our test on 142 metals of up to 16 atoms, by the force theorem, a k-mesh 1.5 times as fine, with the couplings faded out by 36 Å, changed the mean-field temperature by a median 1%. It changed those stiffnesses and magnon speeds that we would give as values by a median 3%, and one in ten by over 14%, and it reversed the order's stability against small turns in 9 of the metals.", "The remaining notes are on the crystal's structure and ground state.", "In its magnetic order, a distortion shifts atoms by up to 0.04 Å, which is averaged out in the structure that is given."]}, "run_times": {"this_property": ["r²SCAN single point (12 atoms, 96 k-points, spin-polarised, light settings): 20 s on 4 vCPUs (Intel Xeon).", "r²SCAN single point with exchange couplings (12 atoms, 576 k-points, spin-polarised): 45 min on 16 vCPUs (Intel Xeon).", "UppASD, classical Heisenberg Monte Carlo temperature scan with the model's ground state (8 spins and 12,048 couplings per cell, supercells of some thousands of spins): 26 min on 4 vCPUs (AMD EPYC).", "Together these used 14 vCPU-hours."]}}